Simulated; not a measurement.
{"formula": "Cu3ZnGe", "space_group": "P-1", "property": "electric field gradients and quadrupole couplings", "method": {"name": "r²SCAN", "program": "dft", "known_error": "In our tests on 74 crystals, 83 quadrupole couplings of various elements lay typically 10% from the measured ones, and within 25% four times in five, though small ones can be far off."}, "notes": ["The gradients are for atoms at rest. Vzz is the tensor's principal value of largest size. A coupling is the size of eQVzz/h, for the isotope's tabulated quadrupole moment Q (Stone, IAEA, INDC(NDS)-0833, 2021). A site's number counts its element's sites in the structure's order."], "caution": "Some of these results are doubtful; see the notes after them.", "values": {"sites": {"Cu1": {"Vzz_1e21_V_per_m2": -1.45, "asymmetry": 0.82, "Vzz_axis": "towards a neighbouring Cu", "isotope": "63Cu", "quadrupole_coupling_size_MHz": 7.71, "highest_NQR_line_MHz": 4.27}, "Cu2": {"Vzz_1e21_V_per_m2": -2.21, "asymmetry": 0.48, "Vzz_axis": "at 40° to its shortest bond (to Ge)", "isotope": "63Cu", "quadrupole_coupling_size_MHz": 11.8, "highest_NQR_line_MHz": 6.11}, "Cu3": {"Vzz_1e21_V_per_m2": 1.47, "asymmetry": 0.16, "Vzz_axis": "at 80° to its shortest bond (to Zn)", "isotope": "63Cu", "quadrupole_coupling_size_MHz": 7.81, "highest_NQR_line_MHz": 3.92}, "Zn": {"Vzz_1e21_V_per_m2": -3.47, "asymmetry": 0.21, "isotope": "67Zn", "quadrupole_coupling_size_MHz": 10.2, "highest_NQR_line_MHz": 3.05}, "Ge": {"Vzz_1e21_V_per_m2": 5.75, "asymmetry": 0.77, "isotope": "73Ge", "quadrupole_coupling_size_MHz": 27.2, "highest_NQR_line_MHz": 4.32}}}, "structure": {"cell": {"a": 4.459, "b": 4.853, "c": 6.797, "alpha": 86.84, "beta": 85.05, "gamma": 65.63}, "sites": [["Cu", "2i", 0.0115, 0.1922, 0.361], ["Cu", "2i", 0.2935, 0.4394, 0.9132], ["Cu", "2i", 0.4499, 0.2675, 0.5509], ["Zn", "2i", 0.1256, 0.6518, 0.2729], ["Ge", "2i", 0.4212, 0.8944, 0.8143]], "relaxed_in": "r²SCAN", "starting_structure": "a calculated one from the Alexandria database"}, "ground_state": {"method": "r²SCAN", "program": "dft", "energy_above_hull_meV_per_atom": 84, "magnetic_order": "none"}, "notes_on_the_results": {"notes": ["By Löwdin's projections, Cu1's d orbitals hold 9.78 electrons, and dxy + dx²−y² − (dxz + dyz)/2 − dz² is +0.01, with z along the axis of Vzz; Cu2's d orbitals hold 9.76 electrons, and dxy + dx²−y² − (dxz + dyz)/2 − dz² is 0.00, with z along the axis of Vzz; Cu3's d orbitals hold 9.77 electrons, and dxy + dx²−y² − (dxz + dyz)/2 − dz² is +0.03, with z along the axis of Vzz. These counts move charge from anions to cations, so they compare only between sites with like neighbours, and to about 0.03 electron. A positive imbalance makes Vzz more positive, but uneven p orbitals, which aren't counted, often outweigh it.", "At Zn and Ge, a coarser mesh of k-points may change the gradient by up to a quarter, or by 0.04 × 10²¹ V/m² where it is small.", "Where the asymmetry is near 1, Vzz's sign and axis say little."]}, "run_times": {"this_property": ["r²SCAN single point with electric field gradients, 2 runs (10 atoms): 27 s (1,456 k-points) and 3.3 min (3,024 k-points) on 16 vCPUs.", "r²SCAN single point (10 atoms, 660 k-points): 19 s on 16 vCPUs (AMD EPYC).", "Together these used 65 vCPU-minutes."]}}